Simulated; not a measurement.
{"formula": "Cr3C2", "space_group": "Pnma", "property": "formation and cohesive energy", "units": {"formation energy": "eV per atom", "cohesive energy": "eV per atom"}, "notes": ["The measured volume is a single paper's, mostly at room temperature, and other papers' can differ from it by 1 or 2%.", "These energies are for 0 K, without zero-point motion, and without spin–orbit coupling unless their method names it.", "The starting structure is a measured one from the Crystallography Open Database, with 20 atoms in the primitive cell.", "Each ground state has the lowest of a few collinear magnetic orders, which needn't be the real crystal's.", "A method without structure_from relaxed the crystal itself. Its time sums all of its runs on this crystal, with any search of magnetic orders. A method with structure_from starts from that ground state, whose runs its time leaves out, and so does one with relaxed_again_from, which then relaxes the crystal by its own method. Runs on elements and free atoms, which many crystals share, are mostly left out too. Machines differ, so like runs' times can differ severalfold. K-points are counted before symmetry."], "calculated": {"learned potentials": [{"method": "MACE-MPA-0 (a learned potential that was trained on PBE), at its own relaxed structure and not DFT's", "program": "UPET 0.3.1; MACE 0.3.16; ASE 3.30", "values": {"formation energy": -0.109}, "vCPU_hours": 0.27, "longest_run": "The learned potentials MACE-MPA-0, PET-MAD, PET-OMat and PET-OMATPES, relaxation in each (40 atoms): 60 s on 4 vCPUs (AMD EPYC)", "time_is_shared_with": ["PET-OMATPES", "PET-OMat"]}, {"method": "PET-OMat (a learned potential that was trained on PBE), at its own relaxed structure and not DFT's", "program": "UPET 0.3.1; MACE 0.3.16; ASE 3.30", "values": {"formation energy": -0.118}, "vCPU_hours": 0.27, "longest_run": "The learned potentials MACE-MPA-0, PET-MAD, PET-OMat and PET-OMATPES, relaxation in each (40 atoms): 60 s on 4 vCPUs (AMD EPYC)", "time_is_shared_with": ["PET-OMATPES", "MACE-MPA-0"]}, {"method": "PET-OMATPES (a learned potential that was trained on r²SCAN), at its own relaxed structure and not DFT's", "program": "UPET 0.3.1; MACE 0.3.16; ASE 3.30", "notes": ["In our tests against r²SCAN, PET-OMATPES's formation energies were typically 0.2 eV too low for each Cr (with a scatter of 0.15)."], "values": {"formation energy": -0.13}, "vCPU_hours": 0.27, "longest_run": "The learned potentials MACE-MPA-0, PET-MAD, PET-OMat and PET-OMATPES, relaxation in each (40 atoms): 60 s on 4 vCPUs (AMD EPYC)", "time_is_shared_with": ["PET-OMat", "MACE-MPA-0"]}], "the local density approximation": [{"method": "LDA", "program": "our DFT code", "notes": ["Its PAW files were made for PBE, and in tests two programs' LDA formation energies typically differed by 0.01 eV per atom, and by 0.02 in oxides."], "values": {"formation energy": -0.23}, "volume_above_measured_percent": -7.5, "magnetic_order": "none", "vCPU_hours": 5.0, "longest_run": "Our DFT code, LDA single point (20 atoms, 180 k-points, spin-polarised, light settings): 6.5 min on 4 vCPUs (Intel Xeon)"}], "GGAs": [{"method": "BLYP", "program": "our DFT code", "values": {"formation energy": -0.006}, "volume_above_measured_percent": 1.4, "magnetic_order": "none", "vCPU_hours": 11, "longest_run": "Our DFT code, BLYP single point (20 atoms, 180 k-points, spin-polarised, light settings): 6.9 min on 4 vCPUs (Intel Xeon)"}, {"method": "PBE", "program": "VASP 6.6.1", "values": {"formation energy": -0.111}, "volume_above_measured_percent": -2.4, "magnetic_order": "none"}, {"method": "PBE", "program": "our DFT code", "values": {"formation energy": -0.115}, "volume_above_measured_percent": -2.5, "magnetic_order": "none", "vCPU_hours": 9.5, "longest_run": "Our DFT code, PBE single point (20 atoms, 200 k-points, spin-polarised, light settings): 8.0 min on 4 vCPUs (Intel Xeon)"}, {"method": "PBEsol", "program": "our DFT code", "values": {"formation energy": -0.21}, "volume_above_measured_percent": -5.4, "magnetic_order": "none", "vCPU_hours": 6.2, "longest_run": "Our DFT code, PBEsol single point (20 atoms, 180 k-points, spin-polarised, light settings): 8.5 min on 4 vCPUs (Intel Xeon)"}, {"method": "PBEsol", "program": "VASP 6.6.1", "values": {"formation energy": -0.21}, "volume_above_measured_percent": -5.2, "magnetic_order": "none"}, {"method": "revPBE", "program": "our DFT code", "values": {"formation energy": -0.076}, "volume_above_measured_percent": -1.3, "magnetic_order": "none", "vCPU_hours": 13, "longest_run": "Our DFT code, revPBE relaxation (20 atoms, 200 k-points, spin-polarised, 8 steps): 8.8 min on 16 vCPUs (Intel Xeon)"}, {"method": "RPBE", "program": "our DFT code", "values": {"formation energy": -0.062}, "volume_above_measured_percent": -0.8, "magnetic_order": "none", "vCPU_hours": 17, "longest_run": "Our DFT code, RPBE relaxation (20 atoms, 200 k-points, spin-polarised, 10 steps): 11 min on 16 vCPUs (Intel Xeon)"}], "GGAs with dispersion forces": [{"method": "BEEF-vdW", "program": "VASP 6.6.1", "values": {"formation energy": -0.068}, "volume_above_measured_percent": -2.1, "magnetic_order": "none"}, {"method": "optB86b-vdW", "program": "VASP 6.6.1", "values": {"formation energy": -0.187}, "volume_above_measured_percent": -3.7, "magnetic_order": "none"}, {"method": "optB88-vdW", "program": "VASP 6.6.1", "values": {"formation energy": -0.142}, "volume_above_measured_percent": -2.3, "magnetic_order": "none"}, {"method": "PBE+D3", "program": "our DFT code", "values": {"formation energy": -0.157}, "volume_above_measured_percent": -4.7, "magnetic_order": "none", "vCPU_hours": 9.7, "longest_run": "Our DFT code, PBE+D3 single point (20 atoms, 200 k-points, spin-polarised, light settings): 7.8 min on 4 vCPUs (Intel Xeon)"}, {"method": "rev-vdW-DF2", "program": "VASP 6.6.1", "values": {"formation energy": -0.179}, "volume_above_measured_percent": -3.6, "magnetic_order": "none"}, {"method": "revPBE+D3", "program": "our DFT code", "values": {"formation energy": -0.171}, "volume_above_measured_percent": -5.7, "magnetic_order": "none", "vCPU_hours": 8.7, "longest_run": "Our DFT code, revPBE+D3 single point (20 atoms, 180 k-points, spin-polarised, light settings): 12 min on 4 vCPUs (Intel Xeon)"}, {"method": "rVV10", "program": "VASP 6.6.1", "values": {"formation energy": -0.031}, "volume_above_measured_percent": -0.6, "magnetic_order": "none"}, {"method": "vdW-DF-cx", "program": "VASP 6.6.1", "values": {"formation energy": -0.221}, "volume_above_measured_percent": -4.6, "magnetic_order": "none"}, {"method": "vdW-DF2", "program": "VASP 6.6.1", "values": {"formation energy": 0.063}, "volume_above_measured_percent": 3.4, "magnetic_order": "none"}, {"method": "vdW-DF3-opt2", "program": "VASP 6.6.1", "values": {"formation energy": -0.186}, "volume_above_measured_percent": -3.9, "magnetic_order": "none"}, {"method": "BEEF-vdW, with its ensemble's spread", "program": "VASP 6.6.1", "relaxed_again_from": "r²SCAN", "uncertainty_of_the_calculation": {"formation energy": 0.14}, "values": {"formation energy": -0.068}}], "meta-GGAs": [{"method": "MS2", "program": "VASP 6.6.1", "notes": ["In our tests on magnetic metals, MS2's runs in VASP on one structure settled in states up to 0.17 eV per atom apart."], "values": {"formation energy": 0.018}, "volume_above_measured_percent": -1.7, "magnetic_order": "antiferromagnetic"}, {"method": "OFR2", "program": "VASP 6.6.1", "notes": ["In our tests this functional took one or more elements, which it isn't run on, to energies that seem too low by over 0.1 eV per atom. A compound could do the same."], "values": {"formation energy": -0.152}, "volume_above_measured_percent": -3.9, "magnetic_order": "none"}, {"method": "revTPSS", "program": "VASP 6.6.1", "notes": ["In our tests this functional took one or more elements, which it isn't run on, to energies that seem too low by over 0.1 eV per atom. A compound could do the same."], "values": {"formation energy": -0.178}, "volume_above_measured_percent": -4.5, "magnetic_order": "none"}, {"method": "r²SCAN", "program": "our DFT code", "values": {"formation energy": -0.004, "cohesive energy": 5.14}, "volume_above_measured_percent": -0.7, "magnetic_order": "antiferromagnetic", "vCPU_hours": 61, "longest_run": "Our DFT code, r²SCAN relaxation (20 atoms, 200 k-points, spin-polarised, 12 steps): 18 min on 16 vCPUs (AMD EPYC)"}, {"method": "r²SCAN", "program": "VASP 6.6.1", "values": {"formation energy": -0.005, "cohesive energy": 5.13}, "volume_above_measured_percent": -0.6, "magnetic_order": "antiferromagnetic"}, {"method": "r²SCAN", "program": "ABINIT 10.8.3", "values": {"formation energy": 0.004}, "volume_above_measured_percent": -0.8, "magnetic_order": "antiferromagnetic"}, {"method": "r²SCAN+D3", "program": "our DFT code", "values": {"formation energy": -0.031}, "volume_above_measured_percent": -2.1, "magnetic_order": "antiferromagnetic", "vCPU_hours": 56, "longest_run": "Our DFT code, r²SCAN+D3 relaxation (20 atoms, 200 k-points, spin-polarised, 14 steps): 30 min on 16 vCPUs (AMD EPYC)"}, {"method": "r²SCAN+D4", "program": "our DFT code", "values": {"formation energy": -0.033}, "volume_above_measured_percent": -1.7, "magnetic_order": "antiferromagnetic", "vCPU_hours": 53, "longest_run": "Our DFT code, r²SCAN+D4 relaxation (20 atoms, 200 k-points, spin-polarised, 13 steps): 21 min on 16 vCPUs (Intel Xeon)"}, {"method": "r²SCAN+rVV10", "program": "our DFT code", "values": {"formation energy": -0.038, "cohesive energy": 5.37}, "volume_above_measured_percent": -1.6, "magnetic_order": "antiferromagnetic", "vCPU_hours": 51, "longest_run": "Our DFT code, r²SCAN+rVV10 single point (20 atoms, 200 k-points, spin-polarised, light settings): 8.8 min on 16 vCPUs (Intel Xeon)"}, {"method": "SCAN", "program": "VASP 6.6.1", "values": {"formation energy": 0.018}, "volume_above_measured_percent": -1.6, "magnetic_order": "antiferromagnetic"}], "hybrid functionals": [{"method": "B3LYP", "program": "our DFT code", "values": {"formation energy": 0.287}, "volume_above_measured_percent": 5.3, "magnetic_order": "antiferromagnetic", "vCPU_hours": 200, "longest_run": "Our DFT code, B3LYP relaxation (20 atoms, 135 k-points, spin-polarised, 7 steps): 80 min on 32 vCPUs (Intel Xeon)"}, {"method": "HSE06+D3", "program": "our DFT code", "values": {"formation energy": 0.211}, "volume_above_measured_percent": -1.2, "magnetic_order": "antiferromagnetic", "vCPU_hours": 105, "longest_run": "Our DFT code, HSE06+D3 relaxation (20 atoms, 135 k-points, spin-polarised, 7 steps): 31 min on 32 vCPUs (AMD EPYC)"}, {"method": "HSEsol", "program": "our DFT code", "values": {"formation energy": 0.185}, "volume_above_measured_percent": -0.9, "magnetic_order": "antiferromagnetic", "vCPU_hours": 115, "longest_run": "Our DFT code, HSEsol relaxation (20 atoms, 135 k-points, spin-polarised, 7 steps): 43 min on 32 vCPUs (Intel Xeon)"}, {"method": "PBE0", "program": "our DFT code", "values": {"formation energy": 0.299}, "volume_above_measured_percent": 2.3, "magnetic_order": "antiferromagnetic", "vCPU_hours": 224, "longest_run": "Our DFT code, PBE0 relaxation (20 atoms, 135 k-points, spin-polarised, 16 steps): 2.2 h on 32 vCPUs (Intel Xeon)"}, {"method": "r²SCAN0", "program": "our DFT code", "values": {"formation energy": 0.33}, "volume_above_measured_percent": 10.1, "magnetic_order": "antiferromagnetic", "vCPU_hours": 197, "longest_run": "Our DFT code, r²SCAN0 relaxation (20 atoms, 135 k-points, spin-polarised, 10 steps): 85 min on 32 vCPUs (AMD EPYC)"}, {"method": "r²SCANh", "program": "our DFT code", "values": {"formation energy": 0.169}, "volume_above_measured_percent": 2.0, "magnetic_order": "antiferromagnetic", "vCPU_hours": 149, "longest_run": "Our DFT code, r²SCANh single point (20 atoms, 135 k-points, spin-polarised): 46 min on 32 vCPUs (Intel Xeon)"}], "the RPA": [{"method": "RPA", "program": "VASP 6.6.1", "structure_from": "r²SCAN", "magnetic_order_of_its_ground_state": "antiferromagnetic", "uncertainty_of_the_calculation": {"formation energy": 0.05, "cohesive energy": 0.08}, "notes": ["In our two tests on magnetic alloys the RPA was no surer than r²SCAN.", "The RPA's orbitals, r²SCAN's and not PBEsol's, were chosen here partly because they matched measured energies and volumes slightly better, in tests that may have included this crystal."], "values": {"formation energy": -0.11, "cohesive energy": 5.13}}]}, "without_a_value": [{"methods": ["HSE06 in our DFT code"], "why": "It gave no result. The electrons lost their state as the crystal relaxed in HSE06."}, {"methods": ["AM05 in VASP"], "why": "It ran, and gave no value of this that we count. Its report says: Elemental C couldn't be calculated in AM05, so there is no formation energy."}, {"methods": ["LAK in VASP"], "why": "It gave no result. It was stopped before it finished."}, {"methods": ["PBE+U in our DFT code"], "why": "Our set-up doesn't run it: PBE+U's Hubbard U and elements' energies were fitted to oxides, and don't hold in an alloy."}, {"methods": ["AFQMC on cohesion, on r²SCAN in our DFT code"], "why": "Our set-up doesn't run it: As it's set up here, AFQMC walks closed shells at one k-point, so it takes only an insulator without moments, and this crystal isn't one."}, {"methods": ["diffusion Monte Carlo on cohesion, on r²SCAN in our DFT code"], "why": "Our set-up doesn't run it: As it's set up here, diffusion Monte Carlo takes only an insulator without moments, and this crystal isn't one."}]}